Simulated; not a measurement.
{"formula": "Li6Br5Cl", "space_group": "C2/m", "property": "spin–orbit splittings at the band edges", "method": {"name": "r²SCAN with spin–orbit coupling", "program": "dft", "known_error": "In our tests on 11 semiconductors with no atom heavier than tellurium, r²SCAN's split-off energies were typically 5% under the measured ones (in Carrier and Wei, arXiv:cond-mat/0403409), while its gaps are usually too narrow, and its spin splittings have had only one test against measurement (Sakano et al., arXiv:1205.3005)."}, "notes": ["The bands, and so the gap, were made self-consistent with spin–orbit coupling, with no atom moved.", "The crystal has an inversion, which with time reversal keeps every level twofold, so no band's spins are split.", "The remaining notes are on the crystal's structure and ground state.", "The gap of a halide in r²SCAN is typically 25 to 35% too narrow, by our tests."], "structure": {"cell": {"a": 6.643, "b": 11.509, "c": 6.639, "beta": 109.46}, "sites": [["Li", "4i", 0.2597, 0, 0.7446], ["Li", "8j", 0.2427, 0.3391, 0.7456], ["Br", "2a", 0, 0, 0], ["Br", "4g", 0, 0.3342, 0], ["Br", "4h", 0, 0.167, 0.5], ["Cl", "2d", 0, 0.5, 0.5]], "relaxed_in": "r²SCAN", "starting_structure": "a calculated one from the Alexandria database"}, "values": {"r²SCAN_gap_without_the_coupling_eV": 5.93, "r²SCAN_gap_with_the_coupling_eV": 5.78, "valence_top_at": "Γ", "conduction_bottom_at": "Γ", "valence_spin_splitting_meV": 0, "valence_spin_splitting_coefficient_α_eV_Å": 0, "conduction_spin_splitting_meV": 0, "conduction_spin_splitting_coefficient_α_eV_Å": 0}, "ground_state": {"method": "r²SCAN", "program": "dft", "energy_above_hull_meV_per_atom": 11, "magnetic_order": "none"}, "notes_on_the_results": {"notes": ["Without the coupling, neither edge is a threefold level that lies clear of the other bands, so no split-off energy is given."]}, "run_times": {"this_property": ["r²SCAN+SOC single point with band energies (12 atoms, 36 k-points, with a search for the band edges over many further k-points): 11 s on 16 vCPUs (Intel Xeon)."]}}